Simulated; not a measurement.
{"formula": "Sc2Fe3Si", "space_group": "P6_3/mmc", "property": "phonon-limited electrical resistivity", "method": {"name": "Harmonic phonons and their coupling to each spin's electrons by linear response in PBEsol, without spin–orbit coupling, and then the Boltzmann equation with the spins held in the ground state's order, whose result our own script scales to the converged plasma energies", "program": "dft", "known_error": "It leaves out magnons and disorder of the spins, and in our tests it gave 0.24 to 0.79 times the measured resistivities of seven magnets that are ordered at 300 K, and Fe's current a polarisation of 21%, against 77% measured in a film (arXiv:2412.20531)."}, "notes": ["The mesh of phonons stands for a supercell 15 Å wide.", "The resistivity that is given without an axis is the inverse of the conductivity's mean over directions, any mean free path is a mean too, and each plasma energy a root mean square.", "Magnons and disorder of the spins are left out. They add to the resistivity and mix the two spins' currents, the more so the nearer the ordering temperature is, which isn't calculated here.", "A magnet's phonons are interpolated plainly, with no correction from the mesh for the Fermi surface, which can put λ a fifth or more off.", "These numbers are for spins that are held in order, which can itself make directions differ. If the real crystal orders only below 300 K, or not at all, then at 300 K its current isn't polarised, and any disordered moments may scatter more than the phonons do.", "It's in PBEsol since we don't run r²SCAN's linear response on magnets.", "The remaining notes are on the crystal's structure and ground state.", "r²SCAN can give a metal moments that are too large, or that the real one lacks, and can choose the wrong order."], "caution": "Some of these results are doubtful; see the notes after them.", "structure": {"cell": {"a": 4.994, "c": 8.051}, "sites": [["Sc", "4f", "1/3", "2/3", 0.0607], ["Fe", "6h", 0.8297, 0.6594, 0.25], ["Si", "2a", 0, 0, 0]], "relaxed_in": "r²SCAN", "starting_structure": "a calculated one from the Materials Project"}, "values": {"resistivity_300K_microohm_cm": 66, "resistivity_by_axis_300K_microohm_cm": {"a": 69, "c": 62}, "current_weighted_mean_free_path_300K_nm": 5.4, "size_of_the_currents_spin_polarisation_percent": 0, "carriers_by_spin": {"each": {"plasma_energy_eV": 1.4, "states_at_fermi_level_per_eV_per_atom": 0.24, "electron_phonon_coupling_lambda": 0.24, "transport_electron_phonon_coupling": 0.23}}}, "ground_state": {"method": "r²SCAN", "program": "dft", "energy_above_hull_meV_per_atom": 0, "magnetic_order": "antiferromagnetic"}, "notes_on_the_results": {"notes": ["The ground state is a semimetal, whose bands overlap by under 0.5 eV, so the values depend strongly on where the functional puts the bands' edges. Two such crystals that we compared with measurements got only about a third of their measured resistivities.", "The values aren't for the structure given, but for the one to which it relaxes again in PBEsol, where its volume is 6.3% smaller. The moments within its atoms' spheres are 36% below the ground state's.", "The two spins conduct alike along every direction, so the current isn't polarised.", "Any mean free path isn't scaled to the converged plasma energies, and its convergence wasn't checked. With an eighth of the points on the mesh for the Fermi surface, the resistivity differs by up to 27%. For any spin that carries much of the current, the full mesh's density of states is within 3% of the converged one. The phonons' own mesh wasn't refined. At q = (0.5, 0, 0) and q = (0.5, 0, 0.5) in the reciprocal axes of the cell that is given, where a distortion would double the primitive cell, the phonons are merely interpolated, so an instability there could be missed."]}, "run_times": {"this_property": ["PBEsol single point, 2 runs (12 atoms, spin-polarised): 9 s (75 k-points) and 23 s (700 k-points) on 4 vCPUs (Intel Xeon).", "PBEsol relaxation (12 atoms, 320 k-points, spin-polarised, 6 steps): 21 s on 16 vCPUs (Intel Xeon).", "PBEsol DFPT electron–phonon coupling with its ground state and Boltzmann resistivity (12 atoms, 144 k-points, 18-point q-mesh, 3,888-point fine k- and q-mesh, spin-polarised): 39 min on 60 vCPUs (AMD EPYC).", "Together these used 39 vCPU-hours."]}}